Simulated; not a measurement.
{"formula": "CaPu(PO4)2", "space_group": "C2/m", "property": "electric field gradients and quadrupole couplings", "method": {"name": "r²SCAN+U (U = 1 eV on Pu)", "program": "dft", "known_error": "In our tests on 74 crystals, none a known magnet or with a U, 83 quadrupole couplings lay typically 10% from the measured ones, but small ones can be far off, and in four salts with nearly degenerate d orbitals Fe's Mössbauer splittings were mostly 1.6 to 3 times too large."}, "notes": ["The gradients are for atoms at rest. Vzz is the tensor's principal value of largest size. A coupling is the size of eQVzz/h, for the isotope's tabulated quadrupole moment Q (Stone, IAEA, INDC(NDS)-0833, 2021). A site's number counts its element's sites in the structure's order.", "Spin–orbit coupling is left out, which can move the gradients at and beside Pu. In our tests it moved some heavy elements' by next to nothing, and Bi's in Bi₂Se₃ by over half.", "The gradients are those of the magnetic state, whose order, uneven filling of the orbitals or slight distortion can give a site a gradient or an asymmetry that the structure's symmetry forbids. Where it makes a site's atoms differ, the largest is given. An NQR line leaves out the hyperfine field of that order, which would split it.", "The remaining notes are on the crystal's structure and ground state.", "r²SCAN+U can choose the wrong magnetic order, or give one to a crystal that really has none."], "caution": "The crystal's structure or ground state is in some doubt; see the notes after the results.", "values": {"sites": {"Ca": {"Vzz_1e21_V_per_m2": -4.68, "asymmetry": 0.57, "isotope": "43Ca", "quadrupole_coupling_size_MHz": 4.61, "highest_NQR_line_MHz": 0.955}, "Pu": {"Vzz_1e21_V_per_m2": null}, "P": {"Vzz_1e21_V_per_m2": -3.36, "asymmetry": 0.36}, "O1": {"Vzz_1e21_V_per_m2": 8.25, "asymmetry": 0.46, "Vzz_axis": "towards a neighbouring P", "isotope": "17O", "quadrupole_coupling_size_MHz": 5.1, "highest_NQR_line_MHz": 1.48}, "O2": {"Vzz_1e21_V_per_m2": 7.81, "asymmetry": 0.33, "Vzz_axis": "towards a neighbouring P", "isotope": "17O", "quadrupole_coupling_size_MHz": 4.84, "highest_NQR_line_MHz": 1.42}, "O3": {"Vzz_1e21_V_per_m2": 8.39, "asymmetry": 0.24, "Vzz_axis": "towards a neighbouring P", "isotope": "17O", "quadrupole_coupling_size_MHz": 5.2, "highest_NQR_line_MHz": 1.54}}}, "structure": {"cell": {"a": 7.939, "b": 5.339, "c": 7.631, "beta": 89.77}, "sites": [["Ca", "2a", 0, 0, 0], ["Pu", "2c", 0, 0, 0.5], ["P", "4i", 0.3752, 0, 0.7487], ["O", "4i", 0.2699, 0, 0.5773], ["O", "4i", 0.2797, 0, 0.9178], ["O", "8j", 0.0135, 0.2602, 0.2634]], "relaxed_in": "r²SCAN+U (U = 1 eV on Pu)", "starting_structure": "a calculated one from the Open Quantum Materials Database"}, "ground_state": {"method": "r²SCAN+U", "program": "dft", "energy_above_hull_meV_per_atom": 68, "magnetic_order": "ferromagnetic", "kind_of_order_is_decided_in_this_method": false}, "notes_on_the_results": {"notes": ["In 10²¹ V/m², Vzz comes out as −86.3 (asymmetry 0.27) at Pu. That isn't given as a value, since the f shell may be partly filled, and this calculation can't be relied on for which of its orbitals are filled.", "By Löwdin's projections, O1's p orbital along the axis of Vzz holds 1.54 electrons, and the two across it 1.74 each on average; O2's p orbital along the axis of Vzz holds 1.57 electrons, and the two across it 1.76 each on average; O3's p orbital along the axis of Vzz holds 1.53 electrons, and the two across it 1.75 each on average. These counts move charge from anions to cations, so they compare only between sites with like neighbours, and to about 0.03 electron. In our tests such counts followed large changes of a gradient, but not always those of about 10%.", "The remaining notes are on the crystal's structure and ground state.", "The crystal lies 68 meV per atom above another structure of this formula, one from Alexandria in space group I-4m2.", "The ground state's moments on plutonium are the spins alone, without the orbital moments that spin–orbit coupling brings. The real moments on plutonium, and their order, may be quite different, or they may vanish.", "The magnetic order is undecided, since the lowest states are too close to rank with confidence.", "The gap depends on the order: in r²SCAN+U and on the same k-points, another state, with opposed spins and no net moment, has a gap that is 0.05 eV wider.", "The electrons with a U may settle in several states, and this is the lowest that a search found in this cell."]}, "run_times": {"this_property": ["r²SCAN+U single point with electric field gradients (12 atoms, 256 k-points, spin-polarised): 28 s on 16 vCPUs (Intel Xeon).", "r²SCAN+U single point (12 atoms, 256 k-points, spin-polarised): 21 s on 16 vCPUs (AMD EPYC).", "Together these used 13 vCPU-minutes."]}}